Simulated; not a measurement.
{"formula": "C10H17Cl4N3V", "space_group": "P-1", "property": "effective masses", "method": {"name": "r²SCAN+rVV10 without spin–orbit coupling or phonons, as the bare bands' conductivity masses, averaged over each edge's carriers at 300 K", "program": "The DFT code and BoltzTraP2 26.3.1"}, "notes": ["A carrier's mass is the harmonic mean over directions.", "The distance to the next band is the least at one k-point, among the states within 0.1 eV of the edge.", "The moments are held in their order, which a real crystal may have lost at 300 K. Another order, even of nearly the same energy, can halve or double a heavy mass.", "Values are capped at 50 mₑ. A heavier mass is only rough, and the interpolation's noise can make it far too light.", "Coordinates of k are in the reciprocal axes of the conventional cell.", "The remaining notes are on the crystal's structure and ground state.", "Without a U, the gap in r²SCAN+rVV10 of a compound with moments on an open d shell can be several times too narrow.", "r²SCAN+rVV10 can choose the wrong magnetic order, or give one to a crystal that really has none."], "caution": "Some of these results are doubtful; see the notes after them.", "values": {"electron_mass_mₑ": "over 50", "electron_masses_by_direction_mₑ": {"at 2° from [110]": 31, "at 19° from [1−11]": "over 50", "at 21° from the normal to the ab plane": "over 50"}, "electron_density_of_states_mass_mₑ": 15, "effective_density_of_conduction_states_at_300_K_per_cm3": 1.4e+21, "conduction_bottom_at": "zone-boundary point k = (0, 0.5, 0)", "distance_to_the_next_conduction_band_of_its_spin_eV": 0.38, "hole_mass_mₑ": "over 50", "hole_masses_by_direction_mₑ": {"along [101]": "over 50", "at 9° from [011]": "over 50", "at 5° from [110]": "over 50"}, "hole_density_of_states_mass_mₑ": 19, "effective_density_of_valence_states_at_300_K_per_cm3": 2.1e+21, "valence_top_at": "zone-boundary point k = (0.5, 0, 0)", "distance_to_the_next_valence_band_of_its_spin_eV": 0.93}, "structure": {"cell": {"a": 9.721, "b": 10.249, "c": 10.122, "alpha": 110.19, "beta": 98.95, "gamma": 118.17}, "sites": [["N", "2i", 0.052, 0.294, 0.2308], ["N", "2i", 0.1131, 0.6113, 0.2598], ["N", "2i", 0.3819, 0.3806, 0.2273], ["H", "2i", 0.0231, 0.3086, 0.6319], ["H", "2i", 0.0374, 0.4854, 0.6243], ["H", "2i", 0.0128, 0.5398, 0.1578], ["H", "2i", 0.1372, 0.1131, 0.6257], ["H", "2i", 0.1522, 0.7193, 0.491], ["H", "2i", 0.1589, 0.8348, 0.2591], ["H", "2i", 0.181, 0.1242, 0.0853], ["H", "2i", 0.2982, 0.2257, -0.0072], ["H", "2i", 0.2694, 0.7567, 0.1748], ["H", "2i", 0.3337, 0.858, 0.3773], ["H", "2i", 0.3866, 0.1677, 0.1105], ["H", "2i", 0.3704, 0.5439, 0.761], ["H", "2i", 0.4014, 0.3696, 0.3238], ["H", "2i", 0.39, 0.3781, 0.6586], ["H", "2i", 0.4231, 0.1677, 0.688], ["H", "2i", 0.4873, 0.0133, 0.8027], ["H", "2i", 0.4653, 0.4767, 0.8617], ["V", "2i", 0.2159, 0.4631, 0.2412], ["C", "2i", 0.0419, 0.9226, 0.6933], ["C", "2i", 0.0465, 0.6352, 0.3811], ["C", "2i", 0.0719, 0.8299, 0.7554], ["C", "2i", 0.1666, 0.0449, 0.6724], ["C", "2i", 0.2393, 0.8735, 0.7991], ["C", "2i", 0.2261, 0.7759, 0.2682], ["C", "2i", 0.307, 0.2135, 0.0958], ["C", "2i", 0.3268, 0.0761, 0.7091], ["C", "2i", 0.3634, 0.9903, 0.7727], ["C", "2i", 0.4501, 0.4966, 0.7628], ["Cl", "2i", 0.1602, 0.1238, 0.3616], ["Cl", "2i", 0.2003, 0.446, 0.0045], ["Cl", "2i", 0.2881, 0.7753, 0.888], ["Cl", "2i", 0.4041, 0.6591, 0.491]], "relaxed_in": "r²SCAN+rVV10", "starting_structure": "a measured one from the Crystallography Open Database"}, "ground_state": {"method": "r²SCAN+rVV10", "program": "dft", "energy_above_hull_meV_per_atom": 219, "magnetic_order": "antiferromagnetic"}, "notes_on_the_results": {"notes": ["The conduction band comes within 0.02 eV of its bottom at the zone-boundary point k = (0, 0.5, −0.5) too.", "Electrons, whose edge lies at the zone-boundary point k = (0, 0.5, 0): 31.3 mₑ at 2° from [110], 460 at 19° from [1−11] and 720 at 21° from the normal to the ab plane, with a harmonic mean of 84. Their band comes within 0.02 eV of that edge at the zone-boundary point k = (0, 0.5, −0.5), where the gap counts as direct. Their density-of-states mass, with all bands and valleys, is 14.7 mₑ. At the edge's own wavevector, the next band of its spin lies 0.41 eV higher. Among the states within 0.1 eV of the edge, that vertical distance falls to about 0.38 eV.", "The valence band comes within 0.02 eV of its top at the zone-boundary point k = (0, 0.5, −0.5) too.", "Holes, whose edge lies at the zone-boundary point k = (0.5, 0, 0): 140 mₑ along [101], 1600 at 9° from [011] and 11000 at 5° from [110], with a harmonic mean of 390. Their band comes within 0.02 eV of that edge at the zone-boundary point k = (0, 0.5, −0.5), where the gap counts as direct. Their density-of-states mass, with all bands and valleys, is 19.1 mₑ. At the edge's own wavevector, the next band of its spin lies 0.95 eV lower. Among the states within 0.1 eV of the edge, that vertical distance falls to about 0.93 eV.", "HSE06 puts the valence top at zone-boundary point k = (0, 0.5, 0), so the holes' masses may differ from these.", "The gap of these bands, 1.86 eV, is well under HSE06's, 3.54, but HSE06 can overstate the gaps of such compounds, so either may be the nearer."], "on_the_method": {"known_error": "We have no test on magnets or on crystals of molecules or on bands as narrow as its electrons' and holes', whose masses depend strongly on the functional, and whose real carriers often hop as small polarons."}}, "run_times": {"this_property": ["r²SCAN+rVV10 single point with band energies, 4 runs (70 atoms, 4×4×4 k-mesh, spin-polarised): from 89 s (bands at 36 k-points) to 6.0 min (bands at 320 k-points) on 16 vCPUs (AMD EPYC), summing to 14 min.", "BoltzTraP2, band interpolation and Boltzmann transport (70 atoms, 8 bands, 42 irreducible k-points): 3 s on 4 vCPUs (AMD EPYC).", "Together these used 3.6 vCPU-hours."]}}